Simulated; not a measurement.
{"formula": "C4H8N2O2S", "space_group": "P-1", "property": "effective masses", "method": {"name": "r²SCAN+rVV10 without spin–orbit coupling or phonons, as the bare bands' conductivity masses, averaged over each edge's carriers at 300 K", "program": "The DFT code and BoltzTraP2 26.3.1"}, "notes": ["A carrier's mass is the harmonic mean over directions.", "The distance to the next band is the least at one k-point, among the states within 0.1 eV of the edge.", "Coordinates of k are in the reciprocal axes of the conventional cell.", "The remaining notes are on the crystal's structure and ground state.", "In a crystal of molecules, the gap in r²SCAN+rVV10 was typically 35 to 45% narrower than by G₀W₀ in our tests."], "structure": {"cell": {"a": 5.666, "b": 6.828, "c": 8.629, "alpha": 104.63, "beta": 89.87, "gamma": 105.62}, "sites": [["C", "2i", 0.0023, 0.0021, 0.242], ["C", "2i", 0.2615, 0.6082, 0.3803], ["C", "2i", 0.4402, 0.225, 0.9741], ["C", "2i", 0.4812, 0.2535, 0.8201], ["H", "2i", 0.0636, 0.9083, 0.1363], ["H", "2i", 0.0567, 0.8689, 0.783], ["H", "2i", 0.0661, 0.532, 0.3789], ["H", "2i", 0.154, 0.0652, 0.334], ["H", "2i", 0.165, 0.5842, 0.1366], ["H", "2i", 0.2596, 0.1607, 1.0087], ["H", "2i", 0.3116, 0.7554, 0.4755], ["H", "2i", 0.366, 0.5042, 0.4037], ["O", "2i", 0.1572, 0.6438, 0.9314], ["O", "2i", 0.4355, 0.7377, 0.7687], ["N", "2i", 0.3052, 0.6464, 0.2238], ["N", "2i", 0.3798, 0.7164, 0.9049], ["S", "2i", 0.2386, 0.1609, 0.6726]], "relaxed_in": "r²SCAN+rVV10", "starting_structure": "a measured one from the Crystallography Open Database"}, "values": {"electron_mass_mₑ": 4.6, "electron_masses_by_direction_mₑ": {"at 8° from the normal to the bc plane": 2.7, "at 8° from b": 3.8, "at 4° from the normal to the ab plane": 38}, "electron_density_of_states_mass_mₑ": 5.6, "effective_density_of_conduction_states_at_300_K_per_cm3": 3.3e+20, "conduction_bottom_at": "zone-boundary point k = (0.5, −0.5, 0)", "distance_to_the_next_conduction_band_eV": 0.18, "hole_mass_mₑ": 9.5, "hole_masses_by_direction_mₑ": {"at 9° from [011]": 6.0, "at 23° from [110]": 11, "at 16° from [1−11]": 17}, "hole_density_of_states_mass_mₑ": 11, "effective_density_of_valence_states_at_300_K_per_cm3": 9.1e+20, "valence_top_at": "near k = (0.25, −0.57, 0.29)", "distance_to_the_next_valence_band_eV": 0.0}, "ground_state": {"method": "r²SCAN+rVV10", "program": "dft", "energy_above_hull_meV_per_atom": 367, "magnetic_order": "none"}, "notes_on_the_results": {"notes": ["The remaining notes are on the crystal's structure and ground state.", "Its volume ends 5% smaller than in the measured structure from which it began. The calculation leaves out thermal and zero-point expansion."], "on_the_method": {"known_error": "We have no test on crystals of molecules or on bands as narrow as its electrons' and holes', whose masses depend strongly on the functional, and whose real carriers often hop as small polarons."}}, "run_times": {"this_property": ["r²SCAN+rVV10 single point with band energies, 6 runs (34 atoms, 36 k-points): from 5 s (bands at 1 k-point) to 17 s (bands at 320 k-points) on 16 vCPUs (AMD EPYC), summing to 66 s.", "BoltzTraP2, band interpolation and Boltzmann transport (34 atoms, 4 bands, 393 irreducible k-points): 7 s on 4 vCPUs (AMD EPYC).", "Together these used 18 vCPU-minutes."]}}